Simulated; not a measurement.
{"formula": "CaNpZrO6", "space_group": "P-31c", "property": "Bader charges", "method": {"name": "r²SCAN+U (U = 1 eV on Np), with Bader's analysis of the density", "program": "our DFT code", "known_error": "In our tests on over 100 crystals, our DFT code's and VASP's mean charges of an element differed by 0.01 e in the median, and by about 0.3 e at most, in perchlorates, where our DFT code's match a calculation with all the electrons."}, "notes": ["A Bader charge is not an oxidation state: in a salt it's usually smaller, and in an alloy it also counts how the atoms share the space.", "Our own script averages the atoms' charges, and gives any maximum of the density on a bond between two like atoms of a non-metal or metalloid to those atoms.", "The values leave out spin–orbit coupling.", "The remaining notes are on the crystal's structure and ground state.", "The ground state's moments on neptunium are the spins alone, without the orbital moments that spin–orbit coupling brings. The real moments on neptunium, and their order, may be quite different, or they may vanish.", "With spin–orbit coupling a gap in r²SCAN+U is usually too narrow, so it needn't be nearer the real one than the gap without.", "r²SCAN+U can choose the wrong magnetic order, or give one to a crystal that really has none."], "caution": "The crystal's structure or ground state is in some doubt; see the notes after the results.", "values": {"mean_charges_e": {"Ca": 1.68, "Np": 2.81, "Zr": 2.64, "O": -1.19}, "mean_basin_volumes_Å3": {"Ca": 12.7, "Np": 14.2, "Zr": 10.4, "O": 15.5}}, "structure": {"cell": {"a": 5.597, "c": 9.615}, "sites": [["Ca", "2b", 0, 0, 0], ["Np", "2c", "1/3", "2/3", 0.25], ["Zr", "2d", "2/3", "1/3", 0.25], ["O", "12i", 0.0053, 0.3639, 0.1392]], "relaxed_in": "r²SCAN+U (U = 1 eV on Np)", "starting_structure": "a calculated one from the Alexandria database"}, "ground_state": {"method": "r²SCAN+U", "program": "our DFT code", "energy_above_hull_meV_per_atom": 88, "magnetic_order": "ferromagnetic", "kind_of_order_is_decided_in_this_method": false}, "notes_on_the_results": {"notes": ["The remaining notes are on the crystal's structure and ground state.", "The magnetic order is undecided, since the lowest states are too close to rank with confidence.", "The gap depends on the order: in r²SCAN+U and on the same k-points, another state, with opposed spins and no net moment, has a gap that is 0.11 eV wider."]}, "run_times": {"this_property": ["Our DFT code, r²SCAN+U single point with Bader charges (18 atoms, 196 k-points, spin-polarised): 16 s on 16 vCPUs (Intel Xeon)."]}}